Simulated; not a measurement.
{"formula": "Nb3InSn", "space_group": "P2_1/m", "property": "Bader charges", "method": {"name": "r²SCAN, with Bader's analysis of the density", "program": "our DFT code", "known_error": "In our tests on over 100 crystals, our DFT code's and VASP's mean charges of an element differed by 0.01 e in the median, and by about 0.3 e at most, in perchlorates, where our DFT code's match a calculation with all the electrons."}, "notes": ["A Bader charge is not an oxidation state: in a salt it's usually smaller, and in an alloy it also counts how the atoms share the space.", "Our own script averages the atoms' charges, and gives any maximum of the density on a bond between two like atoms of a non-metal or metalloid to those atoms.", "Electrons between the atoms, as in an electride, count as an atom's unless the density has a maximum there.", "The values leave out spin–orbit coupling."], "structure": {"cell": {"a": 7.164, "b": 3.651, "c": 7.419, "beta": 93.9}, "sites": [["Nb", "2e", 0.0298, 0.25, 0.1503], ["Nb", "2e", 0.254, 0.25, 0.7538], ["Nb", "2e", 0.4673, 0.25, 0.3499], ["In", "2e", 0.8431, 0.25, 0.5504], ["Sn", "2e", 0.6674, 0.25, 0.9396]], "relaxed_in": "r²SCAN", "starting_structure": "a calculated one from the Alexandria database"}, "values": {"mean_charges_e": {"Nb": 0.35, "In": -0.42, "Sn": -0.63}, "mean_basin_volumes_Å3": {"Nb": 17.8, "In": 20.8, "Sn": 22.6}}, "ground_state": {"method": "r²SCAN", "program": "our DFT code", "energy_above_hull_meV_per_atom": 70, "magnetic_order": "none"}, "run_times": {"this_property": ["Our DFT code, r²SCAN single point with Bader charges (10 atoms, 450 k-points): 15 s on 16 vCPUs (AMD EPYC)."]}}